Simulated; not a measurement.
{"formula": "Nd2MgIrO6", "space_group": "P2_1/c", "property": "electric field gradients and quadrupole couplings", "method": {"name": "r²SCAN", "program": "our DFT code", "known_error": "These runs use our DFT code's usual PAW data, as the ground state did."}, "notes": ["The gradients are for atoms at rest. Vzz is the tensor's principal value of largest size. A coupling is the size of eQVzz/h, for the isotope's tabulated quadrupole moment Q (Stone, IAEA, INDC(NDS)-0833, 2021). A site's number counts its element's sites in the structure's order.", "Spin–orbit coupling is left out, which can move the gradients at and beside Ir. In our tests it moved some heavy elements' by next to nothing, and Bi's in Bi₂Se₃ by over half.", "The gradients are those of the magnetic state, whose order, uneven filling of the orbitals or slight distortion can give a site a gradient or an asymmetry that the structure's symmetry forbids. Where it makes a site's atoms differ, the largest is given. An NQR line leaves out the hyperfine field of that order, which would split it.", "The gradient at Ir depends on how its open d shell is filled, which spin–orbit coupling, left out here, can change. In our tests on four salts of Fe with nearly degenerate d orbitals, the splittings were mostly 1.6 to 3 times too large.", "Any hyperfine field from the 4f moments of Nd is left out.", "The remaining notes are on the crystal's structure and ground state.", "Nd is calculated as trivalent, with its 4f electrons held in the core, so their moment and levels are left out. Its PAW file is pslibrary's, regenerated with an added f projector that was set by agreement with VASP.", "The ground state's values with spin–orbit coupling are our DFT code's without it, plus the changes that VASP finds in r²SCAN, since our DFT code can't add it with our PAW files that hold 4f electrons in the core.", "The magnetic orders were compared without spin–orbit coupling, which is strong on Ir, and can change which is lowest.", "r²SCAN can choose the wrong magnetic order, or give one to a crystal that really has none."], "caution": "The crystal's structure or ground state is in some doubt; see the notes after the results.", "structure": {"cell": {"a": 5.465, "b": 5.721, "c": 9.516, "beta": 125.29}, "sites": [["Nd", "4e", 0.2665, 0.0611, 0.7483], ["Mg", "2a", 0, 0, 0], ["Ir", "2d", 0.5, 0, 0.5], ["O", "4e", 0.1592, 0.0251, 0.2527], ["O", "4e", 0.2504, 0.7052, 0.0511], ["O", "4e", 0.3548, 0.2088, 0.0485]], "relaxed_in": "r²SCAN", "starting_structure": "a calculated one from the Materials Project"}, "values": {"sites": {"Nd": {"Vzz_1e21_V_per_m2": null}, "Mg": {"Vzz_1e21_V_per_m2": 0.71, "asymmetry": 0.21, "isotope": "25Mg", "quadrupole_coupling_size_MHz": 3.4, "highest_NQR_line_MHz": 1.01}, "Ir": {"Vzz_1e21_V_per_m2": -29.1, "asymmetry": 0.18, "Vzz_axis": "towards a neighbouring O", "isotope": "191Ir", "quadrupole_coupling_size_MHz": 575, "highest_NQR_line_MHz": 289}, "O1": {"Vzz_1e21_V_per_m2": 7.18, "asymmetry": 0.39, "isotope": "17O", "quadrupole_coupling_size_MHz": 4.44, "highest_NQR_line_MHz": 1.3}, "O2": {"Vzz_1e21_V_per_m2": 8.43, "asymmetry": 0.32, "isotope": "17O", "quadrupole_coupling_size_MHz": 5.22, "highest_NQR_line_MHz": 1.53}, "O3": {"Vzz_1e21_V_per_m2": 7.73, "asymmetry": 0.45, "isotope": "17O", "quadrupole_coupling_size_MHz": 4.78, "highest_NQR_line_MHz": 1.38}}}, "ground_state": {"method": "r²SCAN", "program": "our DFT code", "energy_above_hull_meV_per_atom": 0, "magnetic_order_without_4f_moments": "antiferromagnetic", "kind_of_order_is_decided_in_this_method": false}, "notes_on_the_results": {"notes": ["In 10²¹ V/m², Vzz comes out as −10.0 (asymmetry 0.20) at Nd. That isn't given as a value, since the 4f electrons are frozen as a round shell, which leaves out their own gradient.", "By Löwdin's projections in our DFT code, Ir's d orbitals hold 7.04 electrons, and dxy + dx²−y² − (dxz + dyz)/2 − dz² is −0.52, with z along the axis of Vzz. These counts move charge from anions to cations, so they compare only between sites with like neighbours, and to about 0.03 electron. A positive imbalance makes Vzz more positive, but uneven p orbitals, which aren't counted, often outweigh it.", "The gradient at Ir is less sure than the known error says.", "The remaining notes are on the crystal's structure and ground state.", "The magnetic order is undecided, since the lowest states are too close to rank with confidence.", "The gap depends on the order: in r²SCAN and on the same k-points, another state, with a net moment of 1.0 μB per formula unit, has a gap that is 0.16 eV narrower.", "The ground state's band edges weren't searched for again with spin–orbit coupling, so its gap with that may be too wide.", "Without a U, the gap in r²SCAN of a compound with moments on an open d shell can be several times too narrow.", "Spin–orbit coupling takes the ground state's largest spin moment from 0.45 to 0.27 μB, as VASP has it in r²SCAN."]}, "run_times": {"this_property": ["Our DFT code, r²SCAN single point with electric field gradients (40 atoms, 80 k-points, spin-polarised): 3.7 min on 16 vCPUs (Intel Xeon).", "Our DFT code, r²SCAN single point (40 atoms, 80 k-points, spin-polarised): 87 s on 16 vCPUs (AMD EPYC).", "Together these used 83 vCPU-minutes."]}}